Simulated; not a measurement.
{"formula": "NaLiTeS3", "space_group": "P2_1/m", "property": "refractive index and optical absorption", "method": {"name": "r²SCAN by independent particles, moved to HSE06's gap, without excitons, local fields, phonons or spin–orbit coupling", "program": "dft", "known_error": "In our tests on 54 crystals with direct gaps over 1.2 eV, it missed the refractive index measured below the gap by 3% on average, while Abbe numbers were about a quarter too high, and absorption near the edge was often only half the measured."}, "notes": ["If p, d or f levels of Te form a band edge, spin–orbit coupling mixes them, which can brighten a weak or forbidden transition, though not one that parity forbids, and can shrink the spread between polarisations.", "The onsets share the error of HSE06's gap. In our tests on 150 semiconductors to which it gave 1 to 4 eV, HSE06 missed the measured gap by 0.3 eV on average, and was up to about 1 eV too narrow in ionic ones.", "Coordinates of k are in the reciprocal axes of the conventional cell."], "caution": "Some of these results are doubtful; see the notes after them.", "values": {"refractive_index_at_long_wavelengths": 2.92, "electronic_permittivity": 8.56, "refractive_index_at_589_nm": 3.54, "refractive_index_at_589_nm_by_polarisation": {"at 11° from a": 3.15, "at 22° from c": 3.25, "along b": 4.13}, "birefringence_at_long_wavelengths": 0.44, "birefringence_at_589_nm": 0.985, "abbe_number": null, "onset_of_direct_absorption_at_1_per_μm_eV": 1.83, "onset_above_band_gap_eV": 0.38, "onset_of_direct_absorption_at_10_per_μm_eV": 2.36, "direct_absorption_at_589_nm_per_μm": 2.9, "efficiency_of_an_ideal_solar_cell_0.5_μm_thick_by_direct_absorption_percent": 19.2}, "structure": {"cell": {"a": 7.08, "b": 3.885, "c": 9.983, "beta": 101.72}, "sites": [["Na", "2e", 0.1315, 0.25, 0.1717], ["Li", "2e", 0.8576, 0.25, 0.4337], ["Te", "2e", 0.3639, 0.25, 0.8243], ["S", "2e", 0.0329, 0.25, 0.6774], ["S", "2e", 0.5222, 0.25, 0.3208], ["S", "2e", 0.7412, 0.25, 0.0103]], "relaxed_in": "r²SCAN", "starting_structure": "a calculated one from the Alexandria database"}, "ground_state": {"method": "r²SCAN", "program": "dft", "energy_above_hull_meV_per_atom": 73, "magnetic_order": "none"}, "notes_on_the_results": {"notes": ["Every transition is moved up by 0.37 eV, which makes the least direct gap 1.80 eV, as in HSE06. The band gap in HSE06 is 1.44 eV, and without phonons nothing is absorbed between the two.", "The transition across r²SCAN's least direct gap, at the zone-boundary point k = (0, 0, 0.5), is weak: its Kane energy 2|p|²/m is 0.64 eV, as a mean over polarisations. The first transition at that point whose mean Kane energy is 1 eV or more lies 1.06 eV higher.", "Some polarisation reaches 1 per μm at 1.80 eV, and at 2.34 eV all of them do, a spread of 0.54 eV. The first polarisation lies at 5° from c and the last at 33° from a, 73° apart.", "Up to 9 eV, the mean ε₂, smoothed by 0.1 eV, has peaks of 14 at 3.5 eV, 15 at 4.4 eV and 5.4 at 8.0 eV.", "Light of 589 nm lies above the direct gap, so the index there is the real part of a complex one, which we haven't tested and which can change fast with the wavelength. The mean index rises by 0.1598 from 656 to 486 nm, for an Abbe number of 15.9, which doesn't count, since the crystal absorbs at or near those wavelengths.", "Sunlight (AM1.5G) offers 31.2 mA/cm² above the band gap of 1.44 eV, of which a film 500 nm thick on a mirror, with no reflection at its front, absorbs 18.4 by direct transitions. With only the radiative loss of a perfect absorber with that gap, a film's efficiency would be 19.2%. With so indirect a gap a real film also absorbs with a phonon's help, as silicon does, and could be far more efficient.", "Spin–orbit coupling, which is left out, narrows the least direct gap by 0.07 eV, and may move the onsets by as much.", "The remaining notes are on the crystal's structure and ground state.", "Without spin–orbit coupling, a narrow gap in r²SCAN of a compound of Sb, Te, Hg or Tl can be too wide as well as too narrow."]}, "run_times": {"this_property": ["HSE06 single point with band energies (12 atoms, 70 k-points, bands at 6 k-points): 51 s on 16 vCPUs (Intel Xeon).", "r²SCAN single point with independent-particle optics (12 atoms, 60 k-points, 30-point k-mesh for the optics, 97 bands, k·p interpolation between the k-points): 55 s on 4 vCPUs (Intel Xeon).", "r²SCAN single point with independent-particle optics (12 atoms, 60 k-points, 1 k-point for the optics, 18 empty bands): 19 s on 4 vCPUs (Intel Xeon).", "Together these used 19 vCPU-minutes."]}}